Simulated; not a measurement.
{"stack_from_the_bottom_up": "Ir(111) | 2 atomic planes of Mo(110) | Ir(111)", "subject": "The electrical resistance and the adhesion of a thin crystalline layer between two conductors, as at the floor of a via in a chip's wiring.", "series": ["Conductors on both sides of 2 atomic planes of Mo(110) (what changes is the conductor, and with it the match of the lattices)", "Films of Mo(110) between two crystals of Ir(111) (what changes is the film's thickness)"], "method": {"structure": "Plane-wave PAW r²SCAN in our DFT code, at 0 K, with a smooth cutoff centred on 570 eV and no spin–orbit coupling. The slab has 178 atoms and 97 Å², with vacuum beyond it and a dipole correction. Its crystals share one plane lattice, at which each bulk was relaxed along the normal. Each lead's outer planes keep that bulk's spacing, and the upper ones move as one block. The rest was relaxed with 10 k-points in the plane and 0.2 eV of Gaussian smearing, without spin.", "search": "The learned potentials PET-MAD-XS and PET-MAD proposed forms, in 990 relaxations and short anneals. Those varied each crystal's translation and twin, and the number of each lead's atoms at its face (by whole formula units), which come from or go to its bulk. The first, independent searches ended 0.00 and 0.32 J/m² over PET-MAD's lowest, and others went on from their forms, so a lower one may well exist. r²SCAN relaxed 5 forms, and the lowest that kept both leads' crystals whole is given. The faces, their terminations and orientation, and the repeat were chosen, and not searched. The interfaces were kept sharp, so mixing and reaction weren't tried.", "resistance": "Landauer transmission at zero bias between two semi-infinite perfect crystals, from plane-wave PAW DFT in our DFT code, in r²SCAN, PBEsol, LAK (the meta-GGA of Lebeda, Aschebrock and Kümmel) and PBEsol+SOC (with spin–orbit coupling), all on one structure. The junction's potential comes from a slab of 328 atoms, with about 15 Å or more of each crystal, k-points that span 38 Å or more, a Gaussian smearing of 0.1 eV and no search for lower electronic states. Each crystal's potential comes from a bulk run of its own. The plane waves fade out smoothly around 570 eV in r²SCAN, 330 eV in PBEsol, 570 eV in LAK and 330 eV in PBEsol+SOC. The conductance per area, G, is averaged over the electrons' energies at 300 K, with the atoms at rest, and is summed over 50 inequivalent k-points in r²SCAN, on a fixed mesh of 12×8. With G₁ and G₂ the perfect crystals' ballistic conductances, the specific resistance is 1/G − (1/G₁ + 1/G₂)/2, a formula that takes the arriving electrons' directions to be randomised. 1 fΩ m² is 10⁻¹⁵ Ω m².", "adhesion": "The work of adhesion parts two materials. A bare lead is left with a perfect, pure face, for which any atoms come from or go to its bulk, and a film stays on its other side. The stack has the same layers from both ends, so only its upper side was parted. Each half keeps the stack's plane lattice, and was shaken and relaxed by r²SCAN, with no search for reconstructions. The energies are single points with 18 k-points and 0.15 eV of smearing, extrapolated to none, each with a search for lower electronic states, which tries other magnetic orders in r²SCAN only. PBEsol and RPBE use r²SCAN's structures, scaled evenly to their own mean volume of the two leads."}, "checks_and_errors": {"resistance": "This method missed its lab check. On sharp joins of 27 pairs of elemental metals, the main method differed from the resistances measured in cold, mostly sputtered multilayers by a factor of 1.8 on average, with 16 too high, and several off by over threefold. A magnet counted by a quarter of the sum of its two spins' resistances. Without the 4 pairs that mix most in those samples the mean factor was 1.6. Where two pairs' measurements differ by over 75%, it ordered them rightly 83% of the time. Through a layer of h-BN it was many orders of magnitude under the one measurement, whose transferred sheet may not have been in clean contact. We found no usable measurement for a conducting liner, a residue or a compound's join. As a second code, SIESTA with TBtrans repeated 88 of our smaller junctions in PBEsol, on the same structures and by the same formula. Of those, 53 had a liner or residue, and 81 were drawn at random. It gave no result on 2 more. It hadn't finished 2 more. Our DFT code's whole resistance differed from SIESTA's by a median 1.9%, and by at most 17%.", "adhesion": "Works of adhesion missed our lab check, on 12 similar pairs, nearly all with Cu. Clean cells at 0 K differed from the measurements, most of which were made hot, by 99% of their size on average (10 too high).", "our_tests_of_these_stacks": "In 12 stacks, longer leads with refined k-points moved the resistance by under 4%, but by 9% through graphene. In eight, denser k-points moved the work by under 1%. Relaxing 4 Å more of each lead moved the work by up to 3%, and the resistance by up to 4% in six joins and by 5, 9 and 21% through three crystalline films. In 11 such stacks drawn at random, a search of twice the effort from another seed found a form over 0.01 J/m² lower once, by 0.08 J/m². The match matters more: Mo(001) | TiN(001) | Mo(001) had about three times the resistance and twice the adhesion with Mo[100] along TiN[110], atom for atom, as with their cube axes aligned, at 8:9 cells.", "limits": "The film has no vacancies or grain boundaries, and its atoms are at rest, so it lacks a real film's own resistivity, and its resistance needn't rise with its thickness. A real liner is often amorphous, off its formula or oxidised. A small repeat has no widely spaced misfit dislocations, and fixes the crystals' orientation and strain."}, "layers_in_r²SCAN": {"lower Ir": {"crystal": "fcc", "surface_cells": 15, "principal_strains_in_the_plane_percent": [0.7, 0.0], "strain_along_the_normal_percent": -0.2}, "Mo": {"crystal": "bcc", "surface_cells": 14, "principal_strains_in_the_plane_percent": [-0.1, -1.4], "height_from_its_lowest_atom_to_its_highest_A": 2.49, "mean_and_largest_distance_of_an_atom_from_its_crystal's_site_A": [0.97, 1.65], "least_angle_between_its_closest_rows_and_those_of_the_crystal_below_deg": 11}, "upper Ir": {"crystal": "fcc", "surface_cells": 15, "principal_strains_in_the_plane_percent": [0.7, 0.0], "strain_along_the_normal_percent": -0.2, "least_angle_between_its_closest_rows_and_those_of_the_crystal_below_deg": 11, "orientation": "the lower lead's"}, "atoms_added_to_the_lower_and_the_upper_lead's_perfect_face": [0, 0]}, "resistance": {"by_method": {"r²SCAN": {"specific_resistance_fOhm_m2": 1.55, "conductance_per_fOhm_m2": 0.4798, "perfect_crystal's_ballistic_conductance_per_fOhm_m2": 1.89, "percent_of_channels_reflected": 74.6, "change_in_the_resistance_on_every_other_k_point_percent": 1.5}, "PBEsol": {"specific_resistance_fOhm_m2": 1.47, "conductance_per_fOhm_m2": 0.5027, "perfect_crystal's_ballistic_conductance_per_fOhm_m2": 1.91, "percent_of_channels_reflected": 73.7, "change_in_the_resistance_on_every_other_k_point_percent": 1.3}, "LAK": {"specific_resistance_fOhm_m2": 1.69, "conductance_per_fOhm_m2": 0.4477, "perfect_crystal's_ballistic_conductance_per_fOhm_m2": 1.85, "percent_of_channels_reflected": 75.8, "change_in_the_resistance_on_every_other_k_point_percent": 1.1}, "PBEsol+SOC": {"specific_resistance_fOhm_m2": 1.56, "conductance_per_fOhm_m2": 0.4718, "perfect_crystal's_ballistic_conductance_per_fOhm_m2": 1.8, "percent_of_channels_reflected": 73.8, "change_in_the_resistance_on_every_other_k_point_percent": 0.6}}, "range_across_methods_as_percent_of_their_mean": 14.5, "what_it_adds_to_a_via_of_10_by_10_nm_in_r²SCAN_ohm": 15.5}, "adhesion": {"Mo | upper Ir": {"work_of_adhesion_J_m2": {"r²SCAN": 5.87, "PBEsol": 6.11, "RPBE": 5.04}, "work_functions_of_the_parted_faces_in_r²SCAN_eV": {"lower half": 4.65, "upper half": 5.56}}}, "other_low_forms": [{"upper_lead's_orientation": "turned by 180° about the normal from the given form's", "r²SCAN_energy_over_the_given_form_J_m2": 0.016, "r²SCAN_specific_resistance_fOhm_m2": 1.68}], "with_copper_for_comparison": {"Cu(111) | 2 atomic planes of Mo(110) | Cu(111)": {"specific_resistance_fOhm_m2": {"r²SCAN": 0.507, "PBEsol": 0.509, "LAK": 0.518}, "work_of_adhesion_J_m2": {"r²SCAN": 3.48, "PBEsol": 3.72, "RPBE": 2.69}}}, "bonds_and_charges_in_r²SCAN": {"lower Ir | Mo": {"spacing_of_the_two_first_layers_A": 2.17, "their_ranges_of_heights_A": [0.08, 0.16], "pairs_of_the_two_materials": {"Ir-Mo": {"shortest_A": 2.63, "within_3.43_A": {"per_nm2": 43.4, "mean_A": 2.69}}}, "atoms_at_the_interface": {"lower Ir": {"Ir": {"atoms": 15, "mean_bader_charge_e": -0.33}}, "Mo": {"Mo": {"atoms": 14, "mean_bader_charge_e": 0.37}}}}, "Mo | upper Ir": {"spacing_of_the_two_first_layers_A": 2.17, "their_ranges_of_heights_A": [0.16, 0.08], "pairs_of_the_two_materials": {"Mo-Ir": {"shortest_A": 2.63, "within_3.43_A": {"per_nm2": 43.4, "mean_A": 2.69}}}, "atoms_at_the_interface": {"Mo": {"Mo": {"atoms": 14, "mean_bader_charge_e": 0.37}}, "upper Ir": {"Ir": {"atoms": 15, "mean_bader_charge_e": -0.33}}}}, "the leads' deeper relaxed planes": {"lower Ir": {"Ir": {"atoms": 30, "mean_bader_charge_e": -0.01}}, "upper Ir": {"Ir": {"atoms": 30, "mean_bader_charge_e": -0.01}}}, "net_bader_charge_e_per_nm2": {"lower Ir": -5.4, "Mo": 10.8, "upper Ir": -5.4}}, "notes": ["The Mo is partly rebuilt, with its atoms 1.0 Å from its crystal's sites on average, and up to 1.6 Å."], "structure": {"about": "The relaxed slab. Its first 30 atoms and its next 30 are perfect crystal, which the lower and the upper lead continue.", "cell_A": [[8.1663, 0.0, 0.0], [1.4116, 11.8504, 0.0], [0.0, 0.0, 38.0]], "atoms_A": [["Ir", 2.737, 9.463, 8.715], ["Ir", 9.552, 11.833, 8.715], ["Ir", 6.79, 2.353, 8.715], ["Ir", 5.439, 4.723, 8.715], ["Ir", 4.088, 7.093, 8.715], ["Ir", 5.459, 9.463, 8.715], ["Ir", 4.108, 11.833, 8.715], ["Ir", 1.345, 2.353, 8.715], ["Ir", 8.161, 4.723, 8.715], ["Ir", 6.81, 7.093, 8.715], ["Ir", 8.181, 9.463, 8.715], ["Ir", 6.83, 11.833, 8.715], ["Ir", 4.067, 2.353, 8.715], ["Ir", 2.717, 4.723, 8.715], ["Ir", 1.366, 7.093, 8.715], ["Ir", 1.377, 10.255, 6.5], ["Ir", 6.781, 0.775, 6.5], ["Ir", 5.43, 3.145, 6.5], ["Ir", 4.079, 5.515, 6.5], ["Ir", 2.728, 7.885, 6.5], ["Ir", 4.1, 10.255, 6.5], ["Ir", 1.337, 0.775, 6.5], ["Ir", 8.152, 3.145, 6.5], ["Ir", 6.801, 5.515, 6.5], ["Ir", 5.45, 7.885, 6.5], ["Ir", 6.822, 10.255, 6.5], ["Ir", 4.059, 0.775, 6.5], ["Ir", 2.708, 3.145, 6.5], ["Ir", 1.357, 5.515, 6.5], ["Ir", 8.173, 7.885, 6.5], ["Ir", 7.277, 9.926, 28.816], ["Ir", 4.514, 0.445, 28.816], ["Ir", 3.163, 2.815, 28.816], ["Ir", 1.812, 5.185, 28.816], ["Ir", 8.628, 7.556, 28.816], ["Ir", 1.832, 9.926, 28.816], ["Ir", 7.236, 0.445, 28.816], ["Ir", 5.885, 2.815, 28.816], ["Ir", 4.534, 5.185, 28.816], ["Ir", 3.183, 7.556, 28.816], ["Ir", 4.554, 9.926, 28.816], ["Ir", 1.792, 0.445, 28.816], ["Ir", 0.441, 2.815, 28.816], ["Ir", 7.256, 5.185, 28.816], ["Ir", 5.905, 7.556, 28.816], ["Ir", 8.636, 9.134, 31.032], ["Ir", 7.285, 11.504, 31.032], ["Ir", 4.522, 2.023, 31.032], ["Ir", 3.172, 4.393, 31.032], ["Ir", 1.821, 6.763, 31.032], ["Ir", 3.192, 9.134, 31.032], ["Ir", 1.841, 11.504, 31.032], ["Ir", 7.245, 2.023, 31.032], ["Ir", 5.894, 4.393, 31.032], ["Ir", 4.543, 6.763, 31.032], ["Ir", 5.914, 9.134, 31.032], ["Ir", 4.563, 11.504, 31.032], ["Ir", 1.8, 2.023, 31.032], ["Ir", 8.616, 4.393, 31.032], ["Ir", 7.265, 6.763, 31.032], ["Mo", 1.37, 0.781, 17.52], ["Mo", 8.108, 3.094, 17.548], ["Mo", 1.346, 5.466, 17.554], ["Mo", 2.754, 7.905, 17.573], ["Mo", 4.167, 10.42, 17.678], ["Mo", 2.733, 3.031, 17.523], ["Mo", 4.048, 5.471, 17.566], ["Mo", 5.45, 7.94, 17.571], ["Mo", 6.845, 10.308, 17.556], ["Mo", 6.698, 0.732, 17.564], ["Mo", 5.33, 3.036, 17.575], ["Mo", 6.76, 5.5, 17.563], ["Mo", 8.188, 7.894, 17.557], ["Mo", 1.437, 10.29, 17.548], ["Mo", 1.924, 11.546, 19.969], ["Mo", 1.777, 1.97, 19.976], ["Mo", 3.172, 4.338, 19.961], ["Mo", 1.861, 6.778, 19.97], ["Mo", 3.292, 9.242, 19.958], ["Mo", 4.455, 1.858, 19.855], ["Mo", 5.868, 4.373, 19.959], ["Mo", 4.574, 6.807, 19.967], ["Mo", 5.889, 9.247, 20.01], ["Mo", 7.252, 11.497, 20.012], ["Mo", 7.185, 1.988, 19.984], ["Mo", 8.6, 4.384, 19.976], ["Mo", 7.276, 6.812, 19.979], ["Mo", 8.68, 9.184, 19.985], ["Ir", 1.822, 0.431, 22.153], ["Ir", 0.428, 2.821, 22.141], ["Ir", 7.25, 5.191, 22.129], ["Ir", 5.914, 7.563, 22.152], ["Ir", 4.564, 9.955, 22.181], ["Ir", 4.491, 0.428, 22.154], ["Ir", 3.161, 2.793, 22.123], ["Ir", 1.815, 5.188, 22.126], ["Ir", 8.641, 7.566, 22.135], ["Ir", 7.289, 9.923, 22.175], ["Ir", 7.244, 0.445, 22.158], ["Ir", 5.85, 2.798, 22.104], ["Ir", 4.528, 5.191, 22.124], ["Ir", 3.194, 7.568, 22.137], ["Ir", 1.854, 9.936, 22.151], ["Ir", 4.558, 11.508, 24.407], ["Ir", 1.786, 2.032, 24.409], ["Ir", 8.604, 4.4, 24.404], ["Ir", 7.259, 6.766, 24.409], ["Ir", 5.909, 9.135, 24.421], ["Ir", 7.276, 11.513, 24.416], ["Ir", 4.512, 2.026, 24.404], ["Ir", 3.161, 4.396, 24.398], ["Ir", 1.817, 6.765, 24.41], ["Ir", 8.636, 9.136, 24.418], ["Ir", 1.838, 11.516, 24.414], ["Ir", 7.228, 2.033, 24.397], ["Ir", 5.885, 4.396, 24.397], ["Ir", 4.535, 6.764, 24.404], ["Ir", 3.187, 9.135, 24.419], ["Ir", 5.919, 10.719, 26.636], ["Ir", 3.154, 1.24, 26.635], ["Ir", 1.805, 3.604, 26.622], ["Ir", 8.62, 5.978, 26.623], ["Ir", 7.268, 8.35, 26.628], ["Ir", 8.641, 10.722, 26.623], ["Ir", 5.876, 1.238, 26.628], ["Ir", 4.524, 3.604, 26.623], ["Ir", 3.176, 5.974, 26.626], ["Ir", 1.829, 8.348, 26.63], ["Ir", 3.195, 10.719, 26.636], ["Ir", 0.433, 1.241, 26.625], ["Ir", 7.246, 3.607, 26.624], ["Ir", 5.896, 5.975, 26.624], ["Ir", 4.547, 8.349, 26.631], ["Ir", 5.388, -0.004, 15.379], ["Ir", 8.194, 9.457, 15.392], ["Ir", 1.372, 7.087, 15.404], ["Ir", 2.708, 4.715, 15.381], ["Ir", 4.058, 2.324, 15.352], ["Ir", 2.72, 0.0, 15.379], ["Ir", 5.461, 9.485, 15.409], ["Ir", 6.807, 7.09, 15.406], ["Ir", 8.147, 4.712, 15.397], ["Ir", 1.333, 2.355, 15.357], ["Ir", 9.544, 11.833, 15.374], ["Ir", 2.772, 9.48, 15.428], ["Ir", 4.094, 7.087, 15.408], ["Ir", 5.428, 4.71, 15.396], ["Ir", 6.768, 2.343, 15.381], ["Ir", 4.064, 0.77, 13.125], ["Ir", 6.836, 10.246, 13.123], ["Ir", 8.184, 7.878, 13.129], ["Ir", 1.363, 5.512, 13.123], ["Ir", 2.713, 3.143, 13.111], ["Ir", 1.346, 0.765, 13.116], ["Ir", 4.11, 10.252, 13.128], ["Ir", 5.461, 7.882, 13.134], ["Ir", 6.805, 5.513, 13.123], ["Ir", 8.152, 3.142, 13.114], ["Ir", 6.784, 0.762, 13.118], ["Ir", 1.394, 10.246, 13.136], ["Ir", 2.737, 7.882, 13.135], ["Ir", 4.087, 5.515, 13.129], ["Ir", 5.434, 3.144, 13.114], ["Ir", 2.703, 1.559, 10.896], ["Ir", 5.468, 11.038, 10.897], ["Ir", 6.817, 8.674, 10.91], ["Ir", 8.168, 6.3, 10.909], ["Ir", 1.354, 3.928, 10.903], ["Ir", 8.147, 1.556, 10.908], ["Ir", 2.746, 11.04, 10.904], ["Ir", 4.098, 8.675, 10.909], ["Ir", 5.446, 6.305, 10.906], ["Ir", 6.793, 3.93, 10.902], ["Ir", 5.427, 1.559, 10.896], ["Ir", 8.189, 11.037, 10.906], ["Ir", 1.376, 8.671, 10.908], ["Ir", 2.726, 6.303, 10.908], ["Ir", 4.075, 3.929, 10.901]]}, "run_times": ["r²SCAN relaxation of a bulk crystal, in our DFT code, 2 runs (1 atoms): 5 to 6 s each on 8 vCPUs (AMD EPYC).", "r²SCAN relaxation of the bulk crystals on their common plane lattice, in our DFT code (1 atoms): 76 s on 16 vCPUs (AMD EPYC).", "search for the stack's forms with the learned potentials PET-MAD-XS and PET-MAD, 4 runs (178 atoms): 818 to 1,730 s each on 16 vCPUs (AMD EPYC).", "r²SCAN relaxation of the stack, in our DFT code, 5 runs (178 atoms): 948 to 3,778 s each on 32 vCPUs (AMD EPYC, AMD EPYC 9755, Intel Xeon).", "r²SCAN single point, in our DFT code, 4 runs (75 to 178 atoms): 72 to 181 s each on one H100.", "r²SCAN relaxation of one of the parted halves, in our DFT code, 2 runs (75 to 103 atoms): 168 to 2,402 s each on 16 vCPUs (AMD EPYC, Intel Xeon).", "r²SCAN single point, in our DFT code, in which at least one calculation stopped for want of memory, 2 runs: 491 to 709 s each on 16 vCPUs (AMD EPYC 9R45).", "PBEsol relaxation of a bulk crystal, in our DFT code (1 atoms): 5 s on 8 vCPUs (AMD EPYC).", "PBEsol single point, in our DFT code, in which at least one calculation stopped for want of memory: 306 s on 16 vCPUs (Intel Xeon).", "PBEsol single point, in our DFT code, 2 runs (103 to 178 atoms): 44 to 85 s each on one H100.", "RPBE relaxation of a bulk crystal, in our DFT code (1 atoms): 5 s on 8 vCPUs (AMD EPYC).", "RPBE single point, in our DFT code, in which at least one calculation stopped for want of memory, 2 runs: 345 to 458 s each on 16 vCPUs (Intel Xeon).", "RPBE single point, in our DFT code, 3 runs (75 to 178 atoms): 39 to 94 s each on one H100.", "PBEsol single point, in our DFT code (75 atoms): 1,323 s on 16 vCPUs (Intel Xeon).", "r²SCAN transmission in our DFT code, 2 runs (328 atoms): 253 to 271 s each on one H100.", "PBEsol transmission in our DFT code (328 atoms): 166 s on one H100.", "LAK transmission in our DFT code (328 atoms): 256 s on one H100.", "PBEsol+SOC transmission in our DFT code (328 atoms): 965 s on one H100."]}